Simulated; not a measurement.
{"formula": "MnSO4·4H2O", "space_group": "P2_1/c", "property": "electric field gradients and quadrupole couplings", "method": {"name": "r²SCAN+U+rVV10 (U = 1.7 eV on Mn)", "program": "dft", "known_error": "In our tests on 74 crystals, none a known magnet or with a U, 83 quadrupole couplings lay typically 10% from the measured ones, but small ones can be far off, and in four salts with nearly degenerate d orbitals Fe's Mössbauer splittings were mostly 1.6 to 3 times too large."}, "notes": ["The gradients are for atoms at rest. Vzz is the tensor's principal value of largest size. A coupling is the size of eQVzz/h, for the isotope's tabulated quadrupole moment Q (Stone, IAEA, INDC(NDS)-0833, 2021). A site's number counts its element's sites in the structure's order.", "The gradients are those of the magnetic state, whose order, uneven filling of the orbitals or slight distortion can give a site a gradient or an asymmetry that the structure's symmetry forbids. Where it makes a site's atoms differ, the largest is given. An NQR line leaves out the hyperfine field of that order, which would split it.", "Our tests had no ²H. Where water or a CH₃, NH₃ or NH₄ group turns, a measured coupling is an average, and can be far smaller.", "The remaining notes are on the crystal's structure and ground state.", "In our tests on oxides of divalent Mn or Ni, the gap in r²SCAN with a U was mostly too narrow, by up to 1.8 eV.", "r²SCAN+U+rVV10 can choose the wrong magnetic order, or give one to a crystal that really has none."], "caution": "Some of these results are doubtful; see the notes after them.", "values": {"sites": {"Mn": {"Vzz_1e21_V_per_m2": -0.8, "asymmetry": 0.75, "Vzz_axis": "at 52° to its shortest bond (to O)", "isotope": "55Mn", "quadrupole_coupling_size_MHz": 6.36, "highest_NQR_line_MHz": 1.75}, "H1": {"Vzz_1e21_V_per_m2": 3.68, "asymmetry": 0.12, "isotope": "2H", "quadrupole_coupling_size_MHz": 0.254, "highest_NQR_line_MHz": 0.199}, "H2": {"Vzz_1e21_V_per_m2": 3.63, "asymmetry": 0.14, "isotope": "2H", "quadrupole_coupling_size_MHz": 0.251, "highest_NQR_line_MHz": 0.197}, "H3": {"Vzz_1e21_V_per_m2": 3.35, "asymmetry": 0.11, "isotope": "2H", "quadrupole_coupling_size_MHz": 0.232, "highest_NQR_line_MHz": 0.18}, "H4": {"Vzz_1e21_V_per_m2": 3.49, "asymmetry": 0.14, "isotope": "2H", "quadrupole_coupling_size_MHz": 0.241, "highest_NQR_line_MHz": 0.19}, "H5": {"Vzz_1e21_V_per_m2": 3.97, "asymmetry": 0.09, "isotope": "2H", "quadrupole_coupling_size_MHz": 0.275, "highest_NQR_line_MHz": 0.212}, "H6": {"Vzz_1e21_V_per_m2": 3.48, "asymmetry": 0.13, "isotope": "2H", "quadrupole_coupling_size_MHz": 0.24, "highest_NQR_line_MHz": 0.188}, "H7": {"Vzz_1e21_V_per_m2": 3.85, "asymmetry": 0.1, "isotope": "2H", "quadrupole_coupling_size_MHz": 0.266, "highest_NQR_line_MHz": 0.206}, "H8": {"Vzz_1e21_V_per_m2": 3.58, "asymmetry": 0.13, "isotope": "2H", "quadrupole_coupling_size_MHz": 0.247, "highest_NQR_line_MHz": 0.193}, "S": {"Vzz_1e21_V_per_m2": -0.82, "asymmetry": 0.9, "isotope": "33S", "quadrupole_coupling_size_MHz": 1.38, "highest_NQR_line_MHz": 0.781}, "O1": {"Vzz_1e21_V_per_m2": -14.2, "asymmetry": 0.73, "isotope": "17O", "quadrupole_coupling_size_MHz": 8.79, "highest_NQR_line_MHz": 2.43}, "O2": {"Vzz_1e21_V_per_m2": -13.6, "asymmetry": 0.73, "isotope": "17O", "quadrupole_coupling_size_MHz": 8.41, "highest_NQR_line_MHz": 2.32}, "O3": {"Vzz_1e21_V_per_m2": 13.6, "asymmetry": 0.21, "isotope": "17O", "quadrupole_coupling_size_MHz": 8.39, "highest_NQR_line_MHz": 2.5}, "O4": {"Vzz_1e21_V_per_m2": 13.4, "asymmetry": 0.17, "isotope": "17O", "quadrupole_coupling_size_MHz": 8.31, "highest_NQR_line_MHz": 2.48}, "O5": {"Vzz_1e21_V_per_m2": 13.3, "asymmetry": 0.03, "isotope": "17O", "quadrupole_coupling_size_MHz": 8.25, "highest_NQR_line_MHz": 2.48}, "O6": {"Vzz_1e21_V_per_m2": 13.5, "asymmetry": 0.08, "isotope": "17O", "quadrupole_coupling_size_MHz": 8.33, "highest_NQR_line_MHz": 2.5}, "O7": {"Vzz_1e21_V_per_m2": -14.2, "asymmetry": 0.76, "isotope": "17O", "quadrupole_coupling_size_MHz": 8.78, "highest_NQR_line_MHz": 2.42}, "O8": {"Vzz_1e21_V_per_m2": -14.3, "asymmetry": 0.72, "isotope": "17O", "quadrupole_coupling_size_MHz": 8.82, "highest_NQR_line_MHz": 2.44}}}, "structure": {"cell": {"a": 5.823, "b": 13.711, "c": 9.819, "beta": 125.92}, "sites": [["Mn", "4e", 0.1517, 0.103, 0.2161], ["H", "4e", -0.0429, 0.235, 0.7845], ["H", "4e", 0.0979, 0.0872, 0.4792], ["H", "4e", 0.1311, 0.1902, 0.7235], ["H", "4e", 0.1346, 0.5197, 0.1674], ["H", "4e", 0.4202, 0.1034, 0.0499], ["H", "4e", 0.3577, 0.597, 0.9399], ["H", "4e", 0.33, 0.6833, 0.0348], ["H", "4e", 0.4791, 0.1976, 0.1549], ["S", "4e", 0.3833, 0.6094, 0.6779], ["O", "4e", 0.0171, 0.5774, 0.1422], ["O", "4e", 0.0241, 0.2479, 0.7156], ["O", "4e", 0.2464, 0.5523, 0.7411], ["O", "4e", 0.2788, 0.5743, 0.5079], ["O", "4e", 0.3187, 0.7136, 0.675], ["O", "4e", 0.3039, 0.0943, 0.7077], ["O", "4e", 0.3342, 0.1488, 0.0835], ["O", "4e", 0.4285, 0.6224, 0.0512]], "relaxed_in": "r²SCAN+U+rVV10 (U = 1.7 eV on Mn)", "starting_structure": "a measured one from the Crystallography Open Database"}, "ground_state": {"method": "r²SCAN+U+rVV10", "program": "dft", "energy_above_hull_meV_per_atom": 1, "magnetic_order": "antiferromagnetic", "kind_of_order_is_decided_in_this_method": false}, "notes_on_the_results": {"notes": ["By Löwdin's projections, Mn's d orbitals hold 5.19 electrons, and dxy + dx²−y² − (dxz + dyz)/2 − dz² is −0.01, with z along the axis of Vzz. These counts move charge from anions to cations, so they compare only between sites with like neighbours, and to about 0.03 electron. A positive imbalance makes Vzz more positive, but uneven p orbitals, which aren't counted, often outweigh it.", "Where the asymmetry is near 1, Vzz's sign and axis say little.", "The remaining notes are on the crystal's structure and ground state.", "The magnetic order is undecided, since the lowest states are too close to rank with confidence.", "The gap depends on the order: in r²SCAN+U+rVV10 and on the same k-points, another state, with a net moment of 2.5 μB per formula unit, has a gap that is 0.09 eV narrower."]}, "run_times": {"this_property": ["r²SCAN+U+rVV10 single point with electric field gradients (72 atoms, 60 k-points, spin-polarised): 1.8 min on 16 vCPUs (AMD EPYC).", "r²SCAN+U+rVV10 single point (72 atoms, 60 k-points, spin-polarised): 3.2 min on 16 vCPUs (Intel Xeon).", "Together these used 80 vCPU-minutes."]}}